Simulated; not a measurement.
{"formula": "GaGeS3", "space_group": "C2/m", "property": "refractive index and optical absorption", "method": {"name": "r²SCAN+rVV10 by independent particles, moved to HSE06's gap, without excitons, local fields, phonons or spin–orbit coupling", "program": "dft", "known_error": "In our tests on 54 crystals with direct gaps over 1.2 eV, it missed the refractive index measured below the gap by 3% on average, while Abbe numbers were about a quarter too high, and absorption near the edge was often only half the measured."}, "notes": ["Local fields would lower the index and the absorption most for light polarised perpendicular to its chains.", "The onsets share the error of HSE06's gap. In our tests on 150 semiconductors to which it gave 1 to 4 eV, HSE06 missed the measured gap by 0.3 eV on average, and was up to about 1 eV too narrow in ionic ones.", "Coordinates of k are in the reciprocal axes of the conventional cell.", "The remaining notes are on the crystal's structure and ground state.", "The gap in r²SCAN+rVV10 is typically 20 to 30% too narrow, by our tests."], "structure": {"cell": {"a": 13.516, "b": 3.467, "c": 9.367, "beta": 98.16}, "sites": [["Ga", "4i", 0.0811, 0, 0.4607], ["Ge", "4i", 0.4115, 0, 0.2037], ["S", "4i", 0.1338, 0, 0.9404], ["S", "4i", 0.3232, 0, 0.3893], ["S", "4i", 0.4231, 0, 0.7263]], "relaxed_in": "r²SCAN+rVV10", "starting_structure": "a calculated one from the Alexandria database"}, "values": {"refractive_index_at_long_wavelengths": 2.54, "electronic_permittivity": 6.47, "refractive_index_at_589_nm": 2.71, "refractive_index_at_589_nm_by_polarisation": {"at 20° from a": 2.63, "along b": 2.74, "at 28° from c": 2.75}, "birefringence_at_long_wavelengths": 0.131, "birefringence_at_589_nm": 0.127, "abbe_number": null, "onset_of_direct_absorption_at_1_per_μm_eV": 2.61, "onset_above_band_gap_eV": 0.42, "onset_of_direct_absorption_at_10_per_μm_eV": 3.4, "direct_absorption_at_589_nm_per_μm": 0, "efficiency_of_an_ideal_solar_cell_0.5_μm_thick_by_direct_absorption_percent": 7.4}, "ground_state": {"method": "r²SCAN+rVV10", "program": "dft", "energy_above_hull_meV_per_atom": 103, "magnetic_order": "none"}, "notes_on_the_results": {"notes": ["Every transition is moved up by 0.56 eV, which makes the least direct gap 2.58 eV, as in HSE06. The band gap in HSE06 is 2.19 eV, and without phonons nothing is absorbed between the two.", "The transition across r²SCAN+rVV10's least direct gap, at a point near k = (0.15, 0, −0.07), is weak: its Kane energy 2|p|²/m is 0.36 eV, as a mean over polarisations. The first transition at that point whose mean Kane energy is 1 eV or more lies 0.72 eV higher.", "Some polarisation reaches 1 per μm at 2.58 eV, and at 2.83 eV all of them do, a spread of 0.25 eV. The first polarisation lies at 29° from a and the last along b, 90° apart.", "Up to 10 eV, the mean ε₂, smoothed by 0.1 eV, has peaks of 13 at 6.6 eV and 11 at 7.5 eV.", "The mean index rises by 0.1764 from 656 to 486 nm, for an Abbe number of 9.7, which doesn't count, since the crystal absorbs at or near those wavelengths.", "Sunlight (AM1.5G) offers 10.7 mA/cm² above the band gap of 2.19 eV, of which a film 500 nm thick on a mirror, with no reflection at its front, absorbs 4.3 by direct transitions. With only the radiative loss of a perfect absorber with that gap, a film's efficiency would be 7.4%. With so indirect a gap a real film also absorbs with a phonon's help, as silicon does, and could be far more efficient."]}, "run_times": {"this_property": ["HSE06 single point with band energies (10 atoms, 60 k-points, bands at 8 k-points): 24 s on 16 vCPUs (AMD EPYC).", "r²SCAN+rVV10 single point with independent-particle optics (10 atoms, 80 k-points, 87 bands, k·p interpolation between the k-points): 37 s on 4 vCPUs (AMD EPYC).", "r²SCAN+rVV10 single point with independent-particle optics (10 atoms, 80 k-points, 1 k-point for the optics, 17 empty bands): 23 s on 4 vCPUs (AMD EPYC).", "Together these used 10 vCPU-minutes."]}}